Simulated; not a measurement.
{"step": "SiHN(C(CH3)(NCH3))(CH3)* → Me-amd* + SiH*", "abbreviations": {"Me-amd": "N,N'-dimethylacetamidinate, C4H9N2"}, "face": "Ru(10-11)", "about": "Part of a network of reactions for the thermal atomic layer deposition of Ru on itself. The slab was cut from the crystal at rev-vdW-DF2's lattice (a = 2.711, c = 4.276 Å), and is 6.5 Å thick, with its lowest 50% of atoms held. In rev-vdW-DF2 its surface energy is 10% above that of the lowest face that was tried, (0001). In rev-vdW-DF2's tests of this slab with Cl, CO and an adatom, a finer k-mesh than the energies' moved an energy of adsorption by up to 0.02 eV (1.0%), a wider cell (where the site was the same) by 0.008 eV (0.4%), and more held layers by 0.09 eV (4.8%), where the percentages are of those energies' mean size.", "method": "Plane-wave PAW DFT in our DFT code. rev-vdW-DF2 made the structures and vibrations, from starts that learned potentials proposed, and r²SCAN+rVV10, optB88-vdW and RPBE are single points on those structures. optB88-vdW is close kin to rev-vdW-DF2, so their agreement shows little, and RPBE has no dispersion, so it binds large fragments too weakly. A star marks what is adsorbed. Each fragment is alone in its cell on a clean face, where a film that grows is crowded and rough. Energies are electronic, with no zero-point energy unless they say so. The slab is Ru56, with its lowest 28 atoms held, in a cell of 0.93 nm² by 25 Å, with a dipole correction. Its k-mesh is 2×2 shifted for structures and 3×3 for energies, which are extrapolated from a Gaussian smearing of 0.2 eV. Each energy had a search for lower electronic states. rev-vdW-DF2's also tested for a magnet, and the other methods have spin only where it found one. Wavenumbers are with the slab held still, so by the reduced mass the stretch of a bond to one of its atoms is too low, by up to about half where that atom is much the lighter. Reactants and products are each at their lowest found, and apart, from runs that aren't among those timed here. Atoms count as bonded within 1.22 times the sum of their covalent radii plus 0.1 Å, and hollows of different stacking aren't told apart.", "search": "The learned potential PET-MAD began 18 scans and 40 guesses with the bonds half made, and refined the lowest, which it also tried at 24 other places. Another learned potential climbed from 32 copies of the lowest tops. DFT tried 4 of the lowest paths, and a lower one may exist. Moves between sites and conformers are taken to be faster than the step. One calculator jumped between all these structures, which is the likely cause of any warning on its trajectory's energy.", "known_errors": ["Against 15 barriers of small molecules on Ru, Rh, Ir and NiAl, derived from measurements (three are those of functionals that match molecular beams, one of them RPBE), the mean absolute error was 0.41 eV (46% of the mean size) in rev-vdW-DF2, 0.50 (55%) in r²SCAN+rVV10, 0.35 (39%) in optB88-vdW and 0.16 (18%) in RPBE. On average rev-vdW-DF2 put the 7 from the gas 0.56 eV (77%) too low, the 5 splittings on the surface 0.29 eV (31%) too low and the 3 recombinations 0.28 eV (22%) too high. In rev-vdW-DF2, 29 differences between them of over 0.2 eV (0.87 on average) were 58% off, and 86% had the right sign. So rev-vdW-DF2 missed our pass mark (0.2 eV and 25%, with differences under 50% off and 85% right in sign). RPBE met it. Trends between faces are barely tested. No measured case had a halogen, a precursor or a large ligand, or was on Mo or a silicide.", "A random 162 steps were searched again on PET-MAD alone, about three times as hard and from another seed. In rev-vdW-DF2 its top was over 0.1 eV lower (about 14% of a typical barrier) in 24, and that much higher in 11. Only 10 of the lower ones were converged saddles that lead to the products, and those were at most 0.5 eV lower.", "As a test of the program alone, VASP made r²SCAN+rVV10 single points on the same structures for 1099 steps of smaller fragments without spin. Its barriers differed from our DFT code's by a mean 0.004 eV (0.6% of their mean size), and by at most 0.03."], "outcome": "The top is a saddle that was converged on DFT's forces, with a negative curvature along its mode. DFT relaxations from its two sides gave the structures before and after it. Those could stop at 0.05 eV/Å, so either may be a shelf and no true minimum.", "top_above_the_reactants_eV": {"rev-vdW-DF2": 0.37, "r²SCAN+rVV10": 0.38, "optB88-vdW": 0.36, "RPBE": 0.3, "range": "0.08 eV, 23% of their mean size (0.02 eV without RPBE)"}, "reaction_energy_eV": {"rev-vdW-DF2": -0.57, "r²SCAN+rVV10": -0.63, "optB88-vdW": -0.55, "RPBE": -0.62, "range": "0.08 eV, 14% of their mean size (0.08 eV without RPBE)", "signs": "agree"}, "rates": {"about": "By transition-state theory, at kT/h over the highest in free energy of the top and the two sides, with no tunnelling, diffusion or count of equivalent paths. Where two fragments meet, a constant is per site, and is to be multiplied by both coverages. The adsorbate's atoms vibrate harmonically on a rigid slab, with imaginary modes and those under 50 cm⁻¹ raised to that, which understates the entropy of what is loosely bound.", "°C": [200, 300, 400], "forward": {"rev-vdW-DF2_zero_point_change_to_the_top_eV": -0.01, "rev-vdW-DF2_prefactor_over_the_top_at_300_°C_per_s": "1.0e+13", "log10_rate_constant_per_s": {"rev-vdW-DF2": [9.2, 9.9, 10.3], "r²SCAN+rVV10": [9.1, 9.8, 10.3], "optB88-vdW": [9.3, 10.0, 10.4], "RPBE": [9.9, 10.5, 10.9], "range": [0.8, 0.7, 0.6], "range_without_RPBE": [0.2, 0.2, 0.1]}}, "backward": {"rev-vdW-DF2_zero_point_change_to_the_top_eV": 0.0, "rev-vdW-DF2_prefactor_over_the_top_at_300_°C_per_s": "6.4e+12", "log10_rate_constant_per_s": {"rev-vdW-DF2": [2.8, 4.5, 5.8], "r²SCAN+rVV10": [2.0, 3.9, 5.2], "optB88-vdW": [3.1, 4.8, 6.0], "RPBE": [3.0, 4.7, 5.9], "range": [1.1, 0.9, 0.8], "range_without_RPBE": [1.1, 0.9, 0.8]}}}, "in_rev-vdW-DF2": {"apart": {"SiHN(C(CH3)(NCH3))(CH3)*": "N to 2 Ru; C to 1 Ru; N to 1 Ru; Si to 4 Ru", "Me-amd*": "N to 2 Ru (×2); C to 2 Ru", "SiH*": "Si to 4 Ru"}, "along_the_path": {"before": {"eV_against_the_top_on_the_structures_mesh": -0.15, "parting_N11–Si16_Å": 1.87, "bonded": "N to 2 Ru; C to 1 Ru; N to 1 Ru; Si to 4 Ru"}, "top": {"eV_against_the_top_on_the_structures_mesh": 0.0, "parting_N11–Si16_Å": 2.18, "bonded": "N to 2 Ru; N to 1 Ru; Si to 4 Ru"}, "after": {"eV_against_the_top_on_the_structures_mesh": -0.2, "parting_N11–Si16_Å": 2.78, "bonded": "N to 2 Ru; N to 1 Ru; Si to 4 Ru"}}, "at_the_top": {"bonds_to_the_slab_Å": {"N5–Ru(s)": [2.16, 2.19], "N11–Ru(s)": [2.15], "Si16–Ru(s)": [2.44, 2.44, 2.46, 2.49]}, "own_bonds_Å": {"C1–N5": 1.48, "N5–C6": 1.39, "C6–C7": 1.5, "C6–N11": 1.35, "N11–C12": 1.46, "N11–Si16": 2.18, "Si16–H17": 1.51}, "bader_charge_e": 0.08, "bader_charges_e": {"C1": 0.29, "N5": -1.02, "C6": 0.86, "C7": 0.02, "N11": -1.19, "C12": 0.32, "Si16": 1.22}, "work_function_eV": {"clean": 5.2, "with_it": 3.72}, "d_band_centre_of_the_bonded_atoms_when_clean_eV": -1.38, "largest_move_of_a_slab_atom_Å": 0.17, "wavenumbers_cm-1": "96i 70 96 133 183 199 217 221 237 252 260 272 304 327 350 404 472 492 522 575 734 781 929 987 1007 1070 1077 1092 1101 1127 1289 1344 1352 1378 1388 1395 1408 1427 1433 1442 1451 2040 2822 2869 2919 2920 2955 2982 3013 3017 3052", "structure_Å": "C1 0.00 0.00 2.48; H2 -1.06 -0.28 2.62; H3 0.03 0.98 1.96; H4 0.50 0.14 3.46; N5 0.75 -0.99 1.68; C6 0.87 -2.23 2.29; C7 -0.17 -2.71 3.26; H8 -1.16 -2.30 3.01; H9 -0.25 -3.80 3.23; H10 0.09 -2.41 4.29; N11 2.03 -2.90 2.16; C12 2.29 -4.08 2.98; H13 2.14 -3.86 4.05; H14 3.33 -4.39 2.81; H15 1.63 -4.93 2.69; Si16 3.72 -1.75 1.42; H17 4.15 -1.70 2.86; Ru(s) -0.03 -1.70 -0.20; Ru(s) 2.18 -0.33 0.17; Ru(s) 2.21 -3.18 0.04; Ru(s) 4.86 -0.36 -0.27; Ru(s) 4.89 -3.08 -0.25"}}, "run_times": ["a search for a fragment's poses with the learned potential PET-MAD (73 atoms): 735 s on 16 vCPUs (AMD EPYC).", "a search for a step's saddles with the learned potential PET-MAD (73 atoms): 594 s on 16 vCPUs (AMD EPYC).", "rev-vdW-DF2 search for a saddle and its ends in our DFT code, with the learned potential PET-MAD choosing the steps, 2 runs (73 atoms): 478 to 616 s each on 16 vCPUs (AMD EPYC).", "rev-vdW-DF2 relaxation of a slab in our DFT code (56 atoms): 27 s on 16 vCPUs (AMD EPYC).", "rev-vdW-DF2 single point on a slab in our DFT code, with a search for lower electronic states, 3 runs (56 to 73 atoms): 19 to 386 s each on 16 vCPUs (AMD EPYC).", "r²SCAN+rVV10 single point on a slab in our DFT code, with a search for lower electronic states, 2 runs (56 to 73 atoms): 107 to 151 s each on 16 vCPUs (AMD EPYC).", "optB88-vdW single point on a slab in our DFT code, with a search for lower electronic states, 2 runs (56 to 73 atoms): 68 to 124 s each on 16 vCPUs (Intel Xeon).", "RPBE single point on a slab in our DFT code, with a search for lower electronic states, 2 runs (56 to 73 atoms): 29 to 56 s each on 16 vCPUs (AMD EPYC, Intel Xeon).", "searches for saddles and their ends with a learned potential, and not DFT (73 atoms): 32 s on one shared H100.", "rev-vdW-DF2 force constants of an adsorbate by finite differences in our DFT code, 3 runs (73 atoms): 690 to 890 s each on 16 vCPUs (AMD EPYC, Intel Xeon)."]}